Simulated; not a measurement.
{"formula": "GdOS", "space_group": "Cmce", "property": "band gap", "method": {"name": "HSE06, without phonons or spin–orbit coupling", "program": "dft", "known_error": "In our tests on 150 semiconductors to which it gave 1 to 4 eV, HSE06 missed the measured gap by 0.3 eV on average, and was up to about 1 eV too narrow in ionic ones."}, "notes": ["HSE06's band edges were sought on its k-mesh, at points where the ground state's bands lie at or near their edges, and where its own levels pointed to a narrower gap. So a place that symmetry doesn't fix is usually taken from those bands, and is only rough.", "HSE06 with spin–orbit coupling isn't set up here for magnets.", "Coordinates of k are in the reciprocal axes of the conventional cell.", "The remaining notes are on the crystal's structure and ground state.", "r²SCAN can choose the wrong magnetic order, or give one to a crystal that really has none."], "structure": {"cell": {"a": 12.595, "b": 5.73, "c": 5.719}, "sites": [["Gd", "8d", 0.1628, 0, 0], ["O", "8e", 0.25, 0.2425, 0.25], ["S", "8f", 0, 0.1288, 0.6295]], "relaxed_in": "r²SCAN", "starting_structure": "a calculated one from the Alexandria database"}, "values": {"band_gap_eV": 2.25, "gap_type": "indirect", "valence_top_at": "zone-boundary point k = (1, 0, 0)", "conduction_bottom_at": "near k = (1, 0.25, 0.27)", "least_direct_gap_eV": 3.15, "least_direct_gap_at": "near k = (0.5, 0.17, 0.17)", "band_gap_with_spin_orbit_eV": null}, "ground_state": {"method": "r²SCAN", "program": "dft", "energy_above_hull_meV_per_atom": 23, "band_gap_eV": 1.59, "magnetic_order": "antiferromagnetic"}, "run_times": {"this_property": ["HSE06 single point with band energies (12 atoms, 36 k-points, bands at 4 k-points, spin-polarised): 39 s on 16 vCPUs (Intel Xeon)."]}}